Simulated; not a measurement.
{"molecule": "BH2(NEt2)", "what": "How (diethylamino)borane ionises, takes up an electron and breaks into ions, in the gas", "formula": "C4H12BN", "ligands": {"NEt2": "diethylamido"}, "about": "Each species is calculated as one molecule in vacuum, in its lowest form found. Molecules are chosen to fill series, and some have never been made.", "series": ["The ions of MH2(NEt2), in the gas", "The ions of B(NEt2)X2, in the gas", "The ions of BH2X, in the gas", "Ions by the loss of H from MH2(NEt2), in the gas", "Ions by the loss of X from B(NEt2)X2, in the gas", "Ions by the loss of H from BH2X, in the gas", "Ions by the loss of NEt2 from MH2(NEt2), in the gas", "Ions by the loss of NEt2 from B(NEt2)X2, in the gas", "Ions by the loss of X from BH2X, in the gas"], "method": {"program": "PySCF 2.15.1, with density fitting. Our own code converges most of its orbitals, by direct minimisation, moves the atoms, and does some of its sums in a faster order.", "structures": "Relaxed in ωB97X-D3(BJ) and def2-TZVP (def2-SVP on C and H past 12 atoms), with core potentials beyond Kr, and with diffuse s and p functions for an anion. Differences of its forces gave the harmonic vibrations. Hirshfeld's charges and spins rest on spherical, spin-restricted Hartree–Fock atoms in their ground configurations, with fractional fillings.", "search": "A neutral's shapes, conformers and spins were searched with the learned potential OrbMol-v2, and then with DFT. Each ion was relaxed in its likely spins, first in def2-SVP, from the neutral's structure, from forms that the potential proposed and, with up to 8 atoms, from stretched and bent ones. It's the lowest form that any start reached, even if its bonds changed. Other isomers weren't searched for, and may lie lower.", "energies": "Differences of single points on those structures, with all electrons and scalar relativity (X2C), in x2c-TZVPPall with diffuse s, p and d functions (on H, x2c-TZVPall with a diffuse s). Each electronic state is the lowest found in ωB97X-D3(BJ), and the other methods start from it. Open shells are unrestricted, and so is a singlet where that was found to lower it. The main method is ωB97M-V, whose VV10 term is added after convergence, and B2GP-PLYP is a double hybrid. Each species has the spin that is lowest in ωB97M-V, unless all three other functionals put another lower. PBE0, and r²SCAN more so, tend to spread a hole or an extra electron too widely, which makes such ions too stable. An anion counts only if it holds its electron, in ωB97M-V and at its own structure, since the energy of one that doesn't depends on the basis.", "CCSD(T)": "On BHandHLYP's determinant of the same state, in x2c-QZVPPall with diffuse s to f functions (on H, x2c-TZVPPall with diffuse s and p). The empty orbitals are cut to the natural ones with fillings over about 10⁻⁴, and MP2 adds the rest. The valence is correlated, with the outer core of groups 1 to 12 and the filled d shell of groups 13 and 14. It isn't extrapolated to a complete basis.", "shared_terms": "Every method's value includes the same spin–orbit shift, from two-component X2C with Boettger's screening, in a split-valence basis, with 30% exact and 70% non-collinear Slater exchange, whose spin part is scaled where a transition metal's spin would otherwise change. In tests that scaling itself lowered a state by up to 0.14 eV (2% of an ionisation energy), and which states had it isn't recorded. The shift can also miss much of a degenerate level's lowering, which matters most in small radicals of heavy metals. Adiabatic values and thresholds are for 0 K, with the same unscaled zero-point energies. Vertical ones have none. An affinity is positive where the anion lies below the neutral.", "neutrals_whose_search_was_refined_in_PBE0-D3(BJ)_in_dft": ["BH2(NEt2)", "BH(NEt2)", "BH2", "NEt2"]}, "checks_against_measurements": ["On 58 measured vertical ionisation energies of main-group molecules (all closed-shell, and mostly halides, hydrides and organics), ωB97M-V is off by a mean of 0.14 eV (1.3%), which passes the limit of 3% that was set beforehand, as do its trends. Its mean signed error is -0.7%, and its largest is 0.64 eV. Its differences between related molecules are 8% off, and 123 of the 123 that are clearly not zero have the right sign. The other methods' mean errors are PBE0-D3(BJ) 2.6% on 58, r²SCAN-D4 3.9% on 58, B2GP-PLYP-D3(BJ) 1.5% on 58, CCSD(T) 0.8% on 57.", "On 34 measured adiabatic ionisation energies of main-group molecules (mostly small hydrides, halides and alkyls, and none of Ga, In, Sn or Zn), ωB97M-V is off by a mean of 0.16 eV (1.6%), which passes the limit of 3% that was set beforehand, as do its trends. It had no case like this one, so this counts as unchecked.", "On 16 measured thresholds of dissociative ionisation (of halomethanes, three hydrides and three carbonyls), ωB97M-V is off by a mean of 0.25 eV (2.1%), which passes the limit of 3% that was set beforehand, as do its trends. It had no case like this one, so this counts as unchecked.", "Vertical affinities and the other thresholds have no check of their own."], "check_of_the_search": "120 of these molecules, of up to 25 atoms, were drawn at random and calculated again from other starts, with twice the search. Of 63 main-group ones, 59 kept their ionisation energies and adiabatic affinity within 0.05 eV (about 0.5% of an ionisation energy), and in 1 a value changed by over 0.2 eV or only one search found the ion. Of 57 with a transition metal, 54 kept their ionisation energies and adiabatic affinity within 0.05 eV (about 0.5% of an ionisation energy), and in none a value changed by over 0.2 eV or only one search found the ion.", "check_in_a_second_code": "Psi4 1.11 repeated ωB97M-V's single points for 56 small molecules drawn at random, from its own first guess and with no search for the electronic state. Of 99 adiabatic ionisation energies and affinities, 88 agree within 0.02 eV (about 0.2% of an ionisation energy, or 1% of an affinity), and 9 differ by over 0.1 eV. In 8 of those Psi4's total energies are the higher, as they would be if it stopped in a higher state. The median difference is 0.3 meV. ", "doubts": ["Some of these results are doubtful; see the notes after them."], "ionisation": {"vertical_ionisation_energy": {"eV": {"ωB97M-V": 9.34, "PBE0-D3(BJ)": 9.18, "r²SCAN-D4": 9.09, "B2GP-PLYP-D3(BJ)": 9.34, "CCSD(T)": 9.45}, "agreement": "They agree on its sign, and span 0.36 eV (4% of ωB97M-V's).", "of_which_eV": {"spin–orbit": 0.0}}, "adiabatic_ionisation_energy": {"eV": {"ωB97M-V": 8.89, "PBE0-D3(BJ)": 8.74, "r²SCAN-D4": 8.62, "B2GP-PLYP-D3(BJ)": 8.87, "CCSD(T)": 8.98}, "agreement": "They agree on its sign, and span 0.36 eV (4% of ωB97M-V's).", "of_which_eV": {"zero-point": -0.06, "spin–orbit": 0.0}}, "the_ion's_relaxation_from_the_neutral's_structure_in_ωB97M-V_eV": -0.39, "the_orbital_that_is_emptied_in_ωB97M-V": {"percent_on": {"N 2p": 59, "C 2p": 16, "B 2p": 15, "H 1s": 8}, "rms_radius_Å": 1.6, "without_that_electron_it_is_a": "doublet"}}, "attachment": {"notes": ["At the neutral's structure, BH2(NEt2)⁻ isn't bound in these calculations, so no vertical affinity is given.", "No form of BH2(NEt2)⁻ was found that holds its electron and lies less than 1 eV above BH2(NEt2), in ωB97X-D3(BJ) and without zero-point energy."]}, "breaking": {"a_threshold_is": "The least energy that an electron has to bring, for two parts at rest in their lowest forms. An ion can appear later than that, since no barrier or rate of breaking is calculated, and attachment happens only at the molecule's resonances, which aren't calculated either. A negative threshold means that the step gives out energy. To break a bond into neutrals or an ion pair, an electron usually has to excite the molecule first, which can take several eV more than the energy given. Only the breaks that are listed were calculated, and another, such as one within a ligand or the loss of H2 or HX, may need less.", "breaks": [{"parts": [{"species": "BH(NEt2)", "name": "(diethylamido)hydridoboron", "spins": {"BH(NEt2)": "doublet", "BH(NEt2)⁺": "singlet", "BH(NEt2)⁻": "singlet"}, "in_ωB97M-V_eV": {"adiabatic ionisation energy": 5.92, "adiabatic electron affinity": -0.01}}, {"species": "H", "name": "hydrogen atom", "spins": {"H": "doublet", "H⁺": "singlet", "H⁻": "singlet"}, "in_ωB97M-V_eV": {"adiabatic ionisation energy": 13.45, "adiabatic electron affinity": 0.76}}], "thresholds": [{"bond dissociation energy at 0 K": "BH2(NEt2) → BH(NEt2) + H", "eV": {"ωB97M-V": 4.57, "PBE0-D3(BJ)": 4.33, "r²SCAN-D4": 4.29, "B2GP-PLYP-D3(BJ)": 4.45, "CCSD(T)": 4.52}, "agreement": "They agree on its sign, and span 0.28 eV (6% of ωB97M-V's).", "of_which_eV": {"zero-point": -0.3, "spin–orbit": 0.0}}, {"dissociative ionisation": "e⁻ + BH2(NEt2) → BH(NEt2)⁺ + H + 2 e⁻", "eV": {"ωB97M-V": 10.49, "PBE0-D3(BJ)": 10.46, "r²SCAN-D4": 10.48, "B2GP-PLYP-D3(BJ)": 10.45, "CCSD(T)": 10.59}, "agreement": "They agree on its sign, and span 0.14 eV (1% of ωB97M-V's).", "of_which_eV": {"zero-point": -0.3, "spin–orbit": 0.0}, "dissociation_energy_of_BH2(NEt2)⁺_into_these_in_ωB97M-V_eV": 1.61}, {"dissociative ionisation": "e⁻ + BH2(NEt2) → BH(NEt2) + H⁺ + 2 e⁻", "eV": {"ωB97M-V": 18.03, "PBE0-D3(BJ)": 17.97, "r²SCAN-D4": 17.9, "B2GP-PLYP-D3(BJ)": 18.03, "CCSD(T)": 18.12}, "agreement": "They agree on its sign, and span 0.22 eV (1% of ωB97M-V's).", "of_which_eV": {"zero-point": -0.3, "spin–orbit": 0.0}, "dissociation_energy_of_BH2(NEt2)⁺_into_these_in_ωB97M-V_eV": 9.14}, {"dissociative attachment": "e⁻ + BH2(NEt2) → BH(NEt2)⁻ + H", "eV": {"ωB97M-V": 4.58, "PBE0-D3(BJ)": 4.54, "r²SCAN-D4": 4.52, "B2GP-PLYP-D3(BJ)": 4.64, "CCSD(T)": 4.53}, "agreement": "They agree on its sign, and span 0.12 eV (3% of ωB97M-V's).", "of_which_eV": {"zero-point": -0.37, "spin–orbit": 0.0}}, {"dissociative attachment": "e⁻ + BH2(NEt2) → BH(NEt2) + H⁻", "eV": {"ωB97M-V": 3.81, "PBE0-D3(BJ)": 3.75, "r²SCAN-D4": 3.61, "B2GP-PLYP-D3(BJ)": 3.94, "CCSD(T)": 3.8}, "agreement": "They agree on its sign, and span 0.33 eV (9% of ωB97M-V's).", "of_which_eV": {"zero-point": -0.3, "spin–orbit": 0.0}}, {"ion pair": "e⁻ + BH2(NEt2) → BH(NEt2)⁺ + H⁻ + e⁻", "eV": {"ωB97M-V": 9.73, "PBE0-D3(BJ)": 9.88, "r²SCAN-D4": 9.8, "B2GP-PLYP-D3(BJ)": 9.94, "CCSD(T)": 9.87}, "agreement": "They agree on its sign, and span 0.21 eV (2% of ωB97M-V's).", "of_which_eV": {"zero-point": -0.3, "spin–orbit": 0.0}}]}, {"parts": [{"species": "BH2", "name": "boron dihydride", "spins": {"BH2": "doublet", "BH2⁺": "singlet", "BH2⁻": "triplet"}, "in_ωB97M-V_eV": {"adiabatic ionisation energy": 8.16, "adiabatic electron affinity": 0.27}}, {"species": "NEt2", "name": "diethylaminyl radical", "spins": {"NEt2": "doublet", "NEt2⁺": "singlet", "NEt2⁻": "singlet"}, "in_ωB97M-V_eV": {"adiabatic ionisation energy, to NEt2⁺ (rearranged)": 5.09, "adiabatic electron affinity": 0.66}, "notes": ["NEt2⁺ has 1 stretched or broken C–H bond (1.97 Å) and 1 new N–H contact at a bonding distance (1.02 Å).", "In the search's def2-SVP, the lowest form with the neutral's bonds is a triplet 3.6 eV higher, which may not be a minimum."]}], "thresholds": [{"bond dissociation energy at 0 K": "BH2(NEt2) → BH2 + NEt2", "eV": {"ωB97M-V": 5.63, "PBE0-D3(BJ)": 5.45, "r²SCAN-D4": 5.25, "B2GP-PLYP-D3(BJ)": 5.54, "CCSD(T)": 5.62}, "agreement": "They agree on its sign, and span 0.38 eV (7% of ωB97M-V's).", "of_which_eV": {"zero-point": -0.36, "spin–orbit": 0.0}}, {"dissociative ionisation": "e⁻ + BH2(NEt2) → BH2⁺ + NEt2 + 2 e⁻", "eV": {"ωB97M-V": 13.79, "PBE0-D3(BJ)": 13.87, "r²SCAN-D4": 13.79, "B2GP-PLYP-D3(BJ)": 13.75, "CCSD(T)": 13.84}, "agreement": "They agree on its sign, and span 0.12 eV (1% of ωB97M-V's).", "of_which_eV": {"zero-point": -0.28, "spin–orbit": 0.0}, "dissociation_energy_of_BH2(NEt2)⁺_into_these_in_ωB97M-V_eV": 4.9}, {"dissociative ionisation": "e⁻ + BH2(NEt2) → BH2 + NEt2⁺ (rearranged) + 2 e⁻", "eV": {"ωB97M-V": 10.72, "PBE0-D3(BJ)": 10.61, "r²SCAN-D4": 10.51, "B2GP-PLYP-D3(BJ)": 10.61, "CCSD(T)": 10.74}, "agreement": "They agree on its sign, and span 0.23 eV (2% of ωB97M-V's).", "of_which_eV": {"zero-point": -0.23, "spin–orbit": 0.0}, "dissociation_energy_of_BH2(NEt2)⁺_into_these_in_ωB97M-V_eV": 1.84}, {"dissociative attachment": "e⁻ + BH2(NEt2) → BH2⁻ + NEt2", "eV": {"ωB97M-V": 5.36, "PBE0-D3(BJ)": 5.04, "r²SCAN-D4": 4.76, "B2GP-PLYP-D3(BJ)": 5.4, "CCSD(T)": 5.36}, "agreement": "They agree on its sign, and span 0.64 eV (12% of ωB97M-V's).", "of_which_eV": {"zero-point": -0.38, "spin–orbit": 0.0}}, {"dissociative attachment": "e⁻ + BH2(NEt2) → BH2 + NEt2⁻", "eV": {"ωB97M-V": 4.97, "PBE0-D3(BJ)": 4.87, "r²SCAN-D4": 4.65, "B2GP-PLYP-D3(BJ)": 4.87, "CCSD(T)": 4.89}, "agreement": "They agree on its sign, and span 0.32 eV (6% of ωB97M-V's).", "of_which_eV": {"zero-point": -0.44, "spin–orbit": 0.0}}, {"ion pair": "e⁻ + BH2(NEt2) → BH2⁻ + NEt2⁺ (rearranged) + e⁻", "eV": {"ωB97M-V": 10.45, "PBE0-D3(BJ)": 10.21, "r²SCAN-D4": 10.02, "B2GP-PLYP-D3(BJ)": 10.46, "CCSD(T)": 10.48}, "agreement": "They agree on its sign, and span 0.46 eV (4% of ωB97M-V's).", "of_which_eV": {"zero-point": -0.25, "spin–orbit": 0.0}}]}], "notes": ["In ωB97M-V the lowest dissociative ionisation here is e⁻ + BH2(NEt2) → BH(NEt2)⁺ + H + 2 e⁻, at 10.49 eV. It's the lowest in the other methods too.", "In ωB97M-V the lowest dissociative attachment here is e⁻ + BH2(NEt2) → BH(NEt2) + H⁻, at 3.81 eV. It's the lowest in the other methods too."]}, "structures": [{"species": "BH2(NEt2)", "spin": "singlet", "in_ωB97X-D3(BJ)": {"parts": [{"part": "B", "count": 1, "Hirshfeld_charge_e": 0.1}, {"part": "H", "count": 2, "distances_Å": {"B–H": 1.202}, "Hirshfeld_charge_e": -0.07}, {"part": "NEt2", "count": 1, "distances_Å": {"B–N": 1.387}, "Hirshfeld_charge_e": 0.05}], "angles_degrees": {"H–B–H": [122], "H–B–N": [119]}, "zero_point_energy_eV": 4.433, "atoms_Å": "B 0.000 0.000 0.000; H 1.125 0.179 0.384; H -0.297 0.120 -1.158; C -2.658 -2.132 0.417; C -2.361 -0.637 0.519; N -0.979 -0.356 0.916; C -0.706 -0.478 2.349; C -1.150 0.747 3.146; H -2.012 -2.600 -0.343; H -2.486 -2.649 1.374; H -3.708 -2.298 0.130; H -2.534 -0.156 -0.454; H -3.050 -0.161 1.237; H -1.202 -1.384 2.739; H 0.376 -0.631 2.473; H -2.230 0.935 3.039; H -0.613 1.644 2.800; H -0.939 0.608 4.218"}}, {"species": "BH2(NEt2)⁺", "spin": "doublet", "⟨S²⟩_in_ωB97M-V": 0.76, "starts_relaxed": {"by the learned potential": 30, "by DFT": 3}, "in_ωB97X-D3(BJ)": {"parts": [{"part": "B", "count": 1, "Hirshfeld_charge_e": 0.29, "Hirshfeld_spin": 0.08}, {"part": "H", "count": 2, "distances_Å": {"B–H": 1.19}, "Hirshfeld_charge_e": -0.01, "Hirshfeld_spin": 0.02}, {"part": "NEt2", "count": 1, "distances_Å": {"B–N": 1.479}, "Hirshfeld_charge_e": 0.73, "Hirshfeld_spin": 0.88}], "angles_degrees": {"H–B–H": [126], "H–B–N": [117]}, "zero_point_energy_eV": 4.37, "atoms_Å": "B 0.000 0.000 0.000; H 1.006 0.630 0.086; H -0.449 -0.465 -0.999; C -2.621 -1.785 1.008; C -2.207 -0.312 1.222; N -0.760 -0.227 1.248; C -0.069 -0.367 2.515; C 0.079 1.026 3.165; H -2.242 -2.168 0.051; H -2.259 -2.422 1.827; H -3.720 -1.822 0.992; H -2.583 0.307 0.393; H -2.598 0.067 2.178; H -0.653 -1.038 3.162; H 0.926 -0.800 2.329; H -0.903 1.479 3.363; H 0.670 1.700 2.529; H 0.605 0.894 4.121"}}], "notes_on_the_results": {"doubts": ["The singlet of BH2⁻ lies too close to its triplet to be sure of its spin."]}, "run_times": ["ωB97X-D3(BJ) relaxations of a neutral species, with its vibrations, and its single points in four functionals and with spin–orbit coupling, and its ions at that structure, its Hartree–Fock orbitals and its dipole in small fields, in PySCF, 2 runs (17 to 18 atoms): 409 to 567 s each on 8 vCPUs (AMD EPYC, Intel Xeon).", "CCSD(T) in a quadruple-zeta basis, in PySCF, 8 runs (17 to 18 atoms): 180 to 2,000 s each on 16 vCPUs (AMD EPYC, Intel Xeon).", "search over the ions' shapes, conformers and spins, with the learned potential OrbMol-v2, 4 runs (3 to 18 atoms): 17 to 168 s each on 4 vCPUs (AMD EPYC).", "ωB97X-D3(BJ) relaxations of a cation, with its vibrations, and its single points in four functionals and with spin–orbit coupling, in PySCF, 2 runs (17 to 18 atoms): 503 to 636 s each on 8 vCPUs (AMD EPYC, Intel Xeon).", "ωB97X-D3(BJ) relaxations of an anion, in PySCF (18 atoms): 282 s on 8 vCPUs (AMD EPYC).", "ωB97X-D3(BJ) relaxations of an anion, with its vibrations, and its single points in four functionals and with spin–orbit coupling, in PySCF (17 atoms): 428 s on 8 vCPUs (AMD EPYC).", "ωB97X-D3(BJ) relaxations of a neutral species, with its vibrations, and its single points in four functionals and with spin–orbit coupling, and its ions at that structure, its Hartree–Fock orbitals and its dipole in small fields, in PySCF, 3 runs (1 to 15 atoms): 6 to 705 s each on 4 vCPUs (AMD EPYC).", "CCSD(T) in a quadruple-zeta basis, in PySCF, 6 runs (1 to 3 atoms): 4 to 11 s each on 4 vCPUs (AMD EPYC).", "ωB97X-D3(BJ) relaxations of a cation, with its vibrations, and its single points in four functionals and with spin–orbit coupling, in PySCF, 3 runs (1 to 15 atoms): 4 to 371 s each on 4 vCPUs (AMD EPYC, Intel Xeon).", "ωB97X-D3(BJ) relaxations of an anion, with its vibrations, and its single points in four functionals and with spin–orbit coupling, in PySCF, 3 runs (1 to 15 atoms): 4 to 432 s each on 4 vCPUs (AMD EPYC).", "CCSD(T) in a quadruple-zeta basis, in PySCF, 6 runs (15 atoms): 184 to 854 s each on 8 vCPUs (AMD EPYC, Intel Xeon)."]}